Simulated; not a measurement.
{"formula": "Ti6SnSb", "space_group": "Pm-3", "property": "Mössbauer parameters", "of": {"nucleus": "121Sb"}, "method": {"name": "r²SCAN", "program": "dft", "known_error": "In our tests its isomer shifts missed 16 measured ones by 0.5 mm/s on average, and its quadrupole couplings missed 83 measured ones of various elements, three of them Sb's, by 10% in the median."}, "notes": ["The parameters are for atoms at rest. Velocities are for the γ ray of 37.13 keV.", "The hyperfine field rests on the calculated magnetic order, leaves out its orbital and dipolar parts, and isn't given as a value. At Sb in Pd₂MnSb it was 15% too large (Phys. Rev. C 13, OSTI 7362589).", "The isomer shift is against InSb, from the density at the nucleus by a straight line that is fitted to the measured shifts of 16 sites. In our tests that line put InSb itself at +0.47 mm/s, and not at zero. How well it ranks similar crystals hasn't been tested.", "The values leave out spin–orbit coupling.", "The remaining notes are on the crystal's structure and ground state.", "r²SCAN can give a metal moments that are too large, or that the real one lacks, and can choose the wrong order."], "values": {"sites": {"Sb": {"isomer_shift_mm_per_s": 2.85, "quadrupole_coupling_mm_per_s": 0, "contact_hyperfine_field_T": null}}}, "structure": {"cell": {"a": 5.25}, "sites": [["Ti", "6f", 0.2489, 0, 0.5], ["Sn", "1a", 0, 0, 0], ["Sb", "1b", 0.5, 0.5, 0.5]], "relaxed_in": "r²SCAN", "starting_structure": "a calculated one from the Open Quantum Materials Database"}, "ground_state": {"method": "r²SCAN", "program": "dft", "energy_above_hull_meV_per_atom": 4, "magnetic_order": "ferromagnetic"}, "notes_on_the_results": {"notes": ["At Sb the calculation gives a contact hyperfine field of −28.4 T, counted as positive along the crystal's net spin moment.", "By Löwdin's projections, Sb's valence shell holds 1.51 s and 3.94 p electrons. These counts move charge from anions to cations, so they compare only between sites with like neighbours, and to about 0.03 electron. In a few test crystals an s electron was worth about −19 mm/s of shift, and a p electron +1."]}, "run_times": {"this_property": ["r²SCAN single point with electric field gradients, 2 runs (8 atoms, spin-polarised): 38 s (1,372 k-points) and 61 s (2,662 k-points) on 16 vCPUs (AMD EPYC).", "r²SCAN single point (8 atoms, 864 k-points, spin-polarised): 53 s on 4 vCPUs (AMD EPYC).", "Together these used 30 vCPU-minutes."]}}